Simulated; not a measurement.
{"formula": "C30H14CuF8O4", "space_group": "P-1", "property": "effective masses", "method": {"name": "r²SCAN+rVV10 without spin–orbit coupling or phonons, as the bare bands' conductivity masses, averaged over each edge's carriers at 300 K", "program": "The DFT code and BoltzTraP2 26.3.1"}, "notes": ["A carrier's mass is the harmonic mean over directions.", "The distance to the next band is the least at one k-point, among the states within 0.1 eV of the edge.", "A density-of-states mass is that of one band with both spins which would hold as many carriers.", "The moments are held in their order, which a real crystal may have lost at 300 K. Another order, even of nearly the same energy, can halve or double a heavy mass.", "Values are capped at 50 mₑ. A heavier mass is only rough, and the interpolation's noise can make it far too light.", "Coordinates of k are in the reciprocal axes of the conventional cell.", "The remaining notes are on the crystal's structure and ground state.", "Without a U, the gap in r²SCAN+rVV10 of a compound with moments on an open d shell can be several times too narrow.", "r²SCAN+rVV10 can choose the wrong magnetic order, or give one to a crystal that really has none."], "caution": "Some of these results are doubtful; see the notes after them.", "values": {"electron_mass_mₑ": "over 50", "electron_masses_by_direction_mₑ": {"along [1−10]": 17, "at 4° from the normal to the ab plane": "over 50", "at 4° from [110]": "over 50"}, "electron_density_of_states_mass_mₑ": 11, "effective_density_of_conduction_states_at_300_K_per_cm3": 9.5e+20, "conduction_bottom_at": "zone-boundary point k = (0.5, −0.5, 0)", "distance_to_the_next_conduction_band_of_its_spin_eV": 0.74, "distance_to_the_conduction_bottom_of_the_other_spin_eV": 0.71, "hole_mass_mₑ": 23, "hole_masses_by_direction_mₑ": {"along [1−10]": 8.1, "at 5° from the normal to the ab plane": "over 50", "at 5° from [110]": "over 50"}, "hole_density_of_states_mass_mₑ": 8.6, "effective_density_of_valence_states_at_300_K_per_cm3": 6.3e+20, "valence_top_at": "zone-boundary point k = (0.5, 0, 0)", "distance_to_the_next_valence_band_of_its_spin_eV": 0.47, "distance_to_the_valence_top_of_the_other_spin_eV": 0.42}, "structure": {"cell": {"a": 7.075, "b": 7.113, "c": 12.154, "alpha": 97.98, "beta": 101.33, "gamma": 96.56}, "sites": [["Cu", "1a", 0, 0, 0], ["H", "2i", 0.003, 0.3714, 0.652], ["H", "2i", 0.151, 0.3772, 0.9228], ["H", "2i", 0.2136, 0.6777, 0.8431], ["H", "2i", 0.2833, 0.7921, 0.4995], ["H", "2i", 0.3357, 0.3938, 0.6106], ["H", "2i", 0.3236, 0.9017, 0.3218], ["H", "2i", 0.4869, 0.2572, 0.2324], ["C", "2i", 0.0233, 0.3088, 0.5694], ["C", "2i", 0.0758, 0.1466, 0.3545], ["C", "2i", 0.1079, 0.8588, 0.6192], ["C", "2i", 0.1031, 0.0526, 0.2426], ["C", "2i", 0.1369, 0.7815, 0.5141], ["C", "2i", 0.2092, 0.3208, 0.5476], ["C", "2i", 0.2304, 0.2394, 0.4418], ["C", "2i", 0.2391, 0.9244, 0.2417], ["C", "2i", 0.2704, 0.823, 0.1417], ["C", "2i", 0.2797, 0.4081, 0.8888], ["C", "2i", 0.3152, 0.5746, 0.8435], ["C", "2i", 0.3901, 0.5207, 0.1961], ["C", "2i", 0.4159, 0.2831, 0.8931], ["C", "2i", 0.4167, 0.6876, 0.1502], ["C", "2i", 0.4823, 0.6128, 0.8016], ["O", "2i", -0.0032, 0.0946, 0.155], ["O", "2i", 0.1841, 0.8329, 0.041], ["F", "2i", 0.2291, 0.487, 0.2386], ["F", "2i", 0.2631, 0.9506, 0.6983], ["F", "2i", 0.3869, 0.1252, 0.9397], ["F", "2i", 0.4118, 0.2533, 0.4212]], "relaxed_in": "r²SCAN+rVV10", "starting_structure": "a measured one from the Crystallography Open Database"}, "ground_state": {"method": "r²SCAN+rVV10", "program": "dft", "energy_above_hull_meV_per_atom": 321, "magnetic_order": "ferromagnetic", "kind_of_order_is_decided_in_this_method": false}, "notes_on_the_results": {"notes": ["Electrons, whose edge lies at the zone-boundary point k = (0.5, −0.5, 0): 17.0 mₑ along [1−10], 1400 at 4° from the normal to the ab plane and 6100 at 4° from [110], with a harmonic mean of 50. Their density-of-states mass, that of one band with both spins which would hold as many carriers as all their valleys do, is 11.3 mₑ. At the edge's own wavevector, the next band of its spin lies 0.74 eV higher. Among the states within 0.1 eV of the edge, that vertical distance is no smaller. The other spin's edge lies about 0.71 eV higher.", "Holes, whose edge lies at the zone-boundary point k = (0.5, 0, 0): 8.09 mₑ along [1−10], 200 at 5° from the normal to the ab plane and 1300 at 5° from [110], with a harmonic mean of 23.2. Their density-of-states mass, that of one band with both spins which would hold as many carriers as all their valleys do, is 8.56 mₑ. At the edge's own wavevector, the next band of its spin lies 0.56 eV lower. Among the states within 0.1 eV of the edge, that vertical distance falls to about 0.47 eV. The other spin's edge lies about 0.42 eV lower.", "HSE06 puts the valence top near k = (0.33, 0.33, −0.5), so the holes' masses may differ from these.", "The gap of these bands, 1.75 eV, is well under HSE06's, 3.73, but HSE06 can overstate the gaps of such compounds, so either may be the nearer.", "The remaining notes are on the crystal's structure and ground state.", "The magnetic order is undecided, since the lowest states are too close to rank with confidence. The spins lie 7.1 Å or more apart and hardly couple, so they would be paramagnetic at all but the lowest temperatures."], "on_the_method": {"known_error": "We have no test on magnets or on crystals of molecules or on bands as narrow as its electrons' and holes', whose masses depend strongly on the functional, and whose real carriers often hop as small polarons."}}, "run_times": {"this_property": ["r²SCAN+rVV10 single point with band energies, 4 runs (57 atoms, 90 k-points, spin-polarised): from 1.7 min (bands at 218 k-points) to 7.7 min (bands at 320 k-points) on 16 vCPUs, summing to 14 min.", "BoltzTraP2, band interpolation and Boltzmann transport (57 atoms, 3 bands, 233 irreducible k-points): 2 s on 4 vCPUs (Intel Xeon).", "Together these used 3.7 vCPU-hours."]}}